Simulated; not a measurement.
{"property": "how strain changes a point defect's energies", "host": "zinc-blende GaSb", "formula": "GaSb", "defect": "Ni on a site of Ga", "symbol": "Ni_Ga", "method": "Plane-wave PAW DFT, in a supercell of 256 sites with one k-point away from Γ, Gaussian smearing of 0.01 eV and no symmetry, at 0 K and without vibrations, dispersion or spin–orbit coupling. Each charge starts from its own lowest site, structure and spin, which a search of many sites, rebonded shapes and random moves had found in r²SCAN and HSE06, without strain. HSE06 relaxed the atoms to 0.005 eV/Å without strain, and to 0.01 at each strain of the series. DD-r²SCAN and r²SCAN each moved the atoms again, without strain. Each method has its own lattice and elastic constants, and its cutoff's middle is 390 eV in HSE06, 570 eV in DD-r²SCAN and 570 eV in r²SCAN. DD-r²SCAN is a dielectric-dependent global hybrid on r²SCAN, whose 6.5% of exact exchange is the inverse of r²SCAN's optical permittivity. Each relaxed cell was searched for lower electronic states, with an open shell's net spin held. A strained one starts from the unstrained structure and magnetic order, so another form may come lower under strain. Dipoles come from the stress less the perfect supercell's, averaged over the defect's own symmetry. Charged formation energies have Kumagai and Oba's correction, with r²SCAN's static permittivity and its slope in the strain. Their dipoles take the band edge's own slope, in place of the program's estimated offset.", "known_error": "Against measurements, and as a share of their mean size, HSE06 missed the volumes of 12 dopants in Si, Ge, GaAs and diamond by 20% on average, the pressure shifts of 16 levels in Si, Ge, GaAs and InP by 19%, and the traceless dipoles of 6 defects in Si and diamond by 26%, with every clear sign right. Most of those levels' shifts are largely the band's own. No other host was checked, and so no oxide or nitride.", "definitions": "Strain and stress are positive in tension. The conventional cell's a lies along x and its b in the plane of x and y, and tensors are listed as xx, yy, zz, yz, xz and xy. The elastic dipole is minus the formation energy's slope in the strain, with the atoms' chemical potentials fixed. The relaxation volume is that energy's slope in the pressure, where 1 Å³ is 6.24 meV/GPa. It's the crystal's change of volume at a fixed number of sites. An atom's listed neighbours are only its nearest, and may leave out bonds that are over about a tenth longer. A charged defect's values depend on where its electrons go, and have the Fermi level tied to the valence band's top unless they name the conduction band. Where a strain splits either edge, dipoles and slopes take its mean, while the series takes the highest valence state and the lowest conduction one. Under biaxial strain the crystal is a film on the named plane with a free face, and under uniaxial stress a bar along the named direction with free sides, both by linear elasticity. Slopes are for the printed orientation under each equivalent plane or direction. The series takes at each sign the one that lowers the energy most, as if the defect could turn. Each charge is oriented and turned by itself, so the difference of two charges' printed slopes needn't be a level's.", "notes": [], "host_crystal": {"space_group": "F-43m", "a_b_c_Å": {"HSE06": [6.141, 6.141, 6.141], "DD-r²SCAN": [6.122, 6.122, 6.122], "r²SCAN": [6.132, 6.132, 6.132]}, "volume_per_atom_Å3": {"HSE06": 28.94, "DD-r²SCAN": 28.68, "r²SCAN": 28.82}, "bulk_modulus_GPa": {"HSE06": 54, "DD-r²SCAN": 55, "r²SCAN": 54}, "elastic_constants_in_HSE06_GPa": {"C11": 87, "C12": 37, "C44": 44}, "band_gap_eV": {"HSE06": 0.73, "DD-r²SCAN": 0.73, "r²SCAN": 0.42}, "gap_under_pressure_meV_per_GPa": {"HSE06": 153.1, "DD-r²SCAN": 144.9, "r²SCAN": 141.1}, "dipole_to_add_per_unit_charge_for_the_conduction_band_in_HSE06_eV": [8.2, 8.2, 8.2, 0.0, 0.0, 0.0]}, "states": [{"charge": -1, "net_spin_μB": 2, "structure_in_HSE06": {"point_group_within_0.04_Å": "3m", "in_words": "One Ni has 4 Sb at 2.57 to 2.58 Å, and lies on a site of Ga, which in the perfect crystal has 4 neighbours at a mean 2.66 Å. The largest moments, in μB, are 1.42 on Ni.", "nearest_atoms_Å": ["Ni 0.00 0.00 0.00", "Sb -1.36 1.55 1.54", "Sb -1.49 -1.47 -1.49", "Sb 1.54 1.55 -1.36", "Sb 1.55 -1.35 1.55"]}, "Bader_charges_and_volumes_in_HSE06": "Ni +0.24 e and 18.0 Å³; the perfect host's Ga +0.44 e and 20.6 Å³; the perfect host's Sb -0.44 e and 37.3 Å³", "elastic_dipole_eV": {"HSE06": [-2.4, -2.4, -2.4, 1.4, 1.4, 1.4], "DD-r²SCAN": [-3.1, -3.1, -3.1, 1.6, 1.6, 1.6], "r²SCAN": [-3.6, -3.6, -3.6, 1.7, 1.7, 1.7]}, "relaxation_volume_Å3": {"HSE06": -7.0, "DD-r²SCAN": -9.1, "r²SCAN": -10.9}, "relaxation_volume_with_the_Fermi_level_at_the_conduction_band_Å3": {"HSE06": -31.6, "DD-r²SCAN": -32.3, "r²SCAN": -33.5}, "slopes_of_the_formation_energy": {"meV_per_%_of_biaxial_strain": {"(0 0 1), (0 1 0), (1 0 0)": {"HSE06": 27, "DD-r²SCAN": 36, "r²SCAN": 42}}, "meV_per_%_of_strain_under_uniaxial_stress": {"[1 1 0], [0 1 1], [1 0 1]": {"HSE06": -1, "DD-r²SCAN": 1, "r²SCAN": 3}, "[1 -1 0], [1 0 -1], [0 1 -1]": {"HSE06": 28, "DD-r²SCAN": 34, "r²SCAN": 38}}}}, {"charge": -2, "net_spin_μB": 1, "structure_in_HSE06": {"point_group_within_0.04_Å": "3m", "in_words": "One Ni has 4 Sb at 2.52 to 2.57 Å, and lies on a site of Ga, which in the perfect crystal has 4 neighbours at a mean 2.66 Å. The largest moments, in μB, are 0.93 on Ni.", "nearest_atoms_Å": ["Ni 0.00 0.00 0.00", "Sb -1.40 1.40 1.57", "Sb -1.40 -1.57 -1.40", "Sb 1.57 1.39 -1.40", "Sb 1.49 -1.49 1.49"]}, "Bader_charges_and_volumes_in_HSE06": "Ni +0.02 e and 18.3 Å³", "elastic_dipole_eV": {"HSE06": [-2.4, -2.4, -2.4, 0.9, -0.9, 0.9], "DD-r²SCAN": [-3.2, -3.2, -3.2, 1.2, -1.2, 1.2], "r²SCAN": [-3.5, -3.5, -3.5, 1.5, -1.5, 1.5]}, "relaxation_volume_Å3": {"HSE06": -7.2, "DD-r²SCAN": -9.2, "r²SCAN": -10.6}, "relaxation_volume_with_the_Fermi_level_at_the_conduction_band_Å3": {"HSE06": -56.3, "DD-r²SCAN": -55.6, "r²SCAN": -55.8}, "slopes_of_the_formation_energy": {"meV_per_%_of_biaxial_strain": {"(0 0 1), (0 1 0), (1 0 0)": {"HSE06": 28, "DD-r²SCAN": 36, "r²SCAN": 41}}, "meV_per_%_of_strain_under_uniaxial_stress": {"[1 1 0], [1 0 -1], [0 1 1]": {"HSE06": 4, "DD-r²SCAN": 5, "r²SCAN": 5}, "[1 -1 0], [0 1 -1], [1 0 1]": {"HSE06": 23, "DD-r²SCAN": 30, "r²SCAN": 35}}}}], "levels": [{"transition": "(-1/-2)", "notes": ["In r²SCAN it lies outside the gap."], "above_the_valence_band_eV": {"HSE06": 0.59, "DD-r²SCAN": 0.66, "r²SCAN": 0.53}, "growth_of_its_distance_from_the_valence_band_meV_per_GPa": {"HSE06": -1, "DD-r²SCAN": -1, "r²SCAN": 2}, "growth_of_its_distance_from_the_conduction_band_meV_per_GPa": {"HSE06": 154, "DD-r²SCAN": 146, "r²SCAN": 139}}], "agreement_of_the_methods": "Each of the defect's volumes and slopes has 3 methods. Of the 9 that aren't close to zero, they agree on every sign, and their range is a median 31% of the largest size.", "series_in_HSE06": {"hydrostatic_pressure": {"volume_change_%": [-1.5, 0.0, 1.5], "pressure_GPa": [0.83, 0.0, -0.77], "band_gap_eV": [0.858, 0.734, 0.612], "charge_-1": {"change_in_formation_energy_meV": [-38, 0, 33], "mean_distance_from_Ni_to_its_4_nearest_Sb_Å": [2.559, 2.575, 2.592]}, "charge_-2": {"change_in_formation_energy_meV": [-40, 0, 34], "mean_distance_from_Ni_to_its_4_nearest_Sb_Å": [2.519, 2.533, 2.547]}, "(-1/-2)_above_the_valence_band_eV": [0.589, 0.592, 0.592]}, "biaxial_strain_on_(0 0 1)_unless_another_is_named": {"strain_%": [-2.0, -1.0, 0.0, 1.0, 2.0], "stress_GPa": [-2.0, -0.96, 0.0, 0.9, 1.73], "volume_change_per_unit_strain": 1.16, "band_gap_eV": [0.836, 0.788, 0.734, 0.565, 0.399], "rise_of_the_valence_top_beyond_its_mean_slope_meV": [84, 40, 0, 73, 143], "what_spin–orbit_coupling_would_add_to_that_rise_meV": [4, 1, 0, -33, -59], "charge_-1": {"change_in_formation_energy_meV": [-188, -88, 0, -73, -142], "mean_distance_from_Ni_to_its_4_nearest_Sb_Å": [2.547, 2.562, 2.575, 2.586, 2.597]}, "charge_-2": {"change_in_formation_energy_meV": [-238, -112, 0, -122, -252], "mean_distance_from_Ni_to_its_4_nearest_Sb_Å": [2.511, 2.522, 2.533, 2.544, 2.553]}, "(-1/-2)_above_the_valence_band_eV": [0.541, 0.568, 0.592, 0.542, 0.481], "notes": ["At +2%, (-1/-2) lies in the conduction band, so the charge -2 isn't stable in the gap there, though the supercell holds it."]}, "uniaxial_stress_along_[1 1 0]_unless_another_is_named": {"strain_%": [-1.0, 0.0, 1.0], "stress_GPa": [-0.93, 0.0, 0.88], "volume_change_per_unit_strain": 0.56, "band_gap_eV": [0.717, 0.734, 0.653], "rise_of_the_valence_top_beyond_its_mean_slope_meV": [61, 0, 34], "what_spin–orbit_coupling_would_add_to_that_rise_meV": [-27, 0, -6], "charge_-1": {"direction": ["[1 -1 0]", null, "[1 1 0]"], "change_in_formation_energy_meV": [-91, 0, -58], "mean_distance_from_Ni_to_its_4_nearest_Sb_Å": [2.569, 2.575, 2.579]}, "charge_-2": {"direction": ["[1 -1 0]", null, "[1 1 0]"], "change_in_formation_energy_meV": [-147, 0, -64], "mean_distance_from_Ni_to_its_4_nearest_Sb_Å": [2.527, 2.533, 2.538]}, "(-1/-2)_above_the_valence_band_eV": [0.536, 0.592, 0.585]}}, "run_times": ["HSE06 relaxation and search for lower states of the perfect supercell, in the DFT code (256 atoms): 101 s on one H100.", "HSE06 relaxation and search for lower states, in the DFT code, 3 runs (256 atoms): 235 to 250 s each on one H100.", "HSE06 relaxations and searches for lower states under strain of the perfect supercell, in the DFT code, 4 runs (256 atoms): 193 to 376 s each on one H100.", "HSE06 relaxations and searches for lower states under strain, in the DFT code, 2 runs (256 atoms): 1,917 to 2,038 s each on one H100.", "DD-r²SCAN relaxation and search for lower states of the perfect supercell, in the DFT code (256 atoms): 174 s on one H200.", "DD-r²SCAN relaxation and search for lower states, in the DFT code, 2 runs (256 atoms): 328 to 393 s each on one H100.", "r²SCAN relaxation and search for lower states of the perfect supercell, in the DFT code (256 atoms): 449 s on 32 vCPUs (AMD EPYC).", "r²SCAN relaxation and search for lower states, in the DFT code, 2 runs (256 atoms): 2,717 to 3,254 s each on 32 vCPUs (AMD EPYC 9755)."]}